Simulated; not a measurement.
{"formula": "La3Mo4O16F", "space_group": "P-1", "property": "spin–orbit splittings at the band edges", "method": {"name": "r²SCAN with spin–orbit coupling", "program": "dft", "known_error": "In our tests on 11 semiconductors with no atom heavier than tellurium, r²SCAN's split-off energies were typically 5% under the measured ones (in Carrier and Wei, arXiv:cond-mat/0403409), while its gaps are usually too narrow, and its spin splittings have had only one test against measurement (Sakano et al., arXiv:1205.3005)."}, "notes": ["The bands, and so the gap, were made self-consistent with spin–orbit coupling, with no atom moved.", "The crystal has an inversion, which with time reversal keeps every level twofold, so no band's spins are split.", "Coordinates of k are in the reciprocal axes of the conventional cell.", "The remaining notes are on the crystal's structure and ground state.", "In a wide-gap oxide of Ti, V, Nb, Ta, Mo or W, the gap in r²SCAN is typically 0 to 15% below the measured edge of absorption, by our tests."], "structure": {"cell": {"a": 7.255, "b": 7.461, "c": 14.74, "alpha": 102.36, "beta": 101.33, "gamma": 100.24}, "sites": [["La", "2i", 0.1085, 0.1643, 0.2389], ["La", "2i", 0.2162, 0.7206, 0.3774], ["La", "2i", 0.2797, 0.6555, 0.1052], ["Mo", "2i", 0.1603, 0.4255, 0.8309], ["Mo", "2i", 0.2286, 0.2598, 0.4883], ["Mo", "2i", 0.3089, 0.0918, 0.015], ["Mo", "2i", 0.4003, 0.9246, 0.6715], ["O", "2i", 0.0291, 0.7859, 0.2139], ["O", "2i", 0.0697, 0.2275, 0.5616], ["O", "2i", 0.0915, 0.5448, 0.9321], ["O", "2i", 0.1249, 0.543, 0.7412], ["O", "2i", 0.1429, 0.9613, 0.9081], ["O", "2i", 0.164, 0.4168, 0.4186], ["O", "2i", 0.191, 0.9176, 0.7151], ["O", "2i", 0.2086, 0.0572, 0.3921], ["O", "2i", 0.24, 0.3051, 0.0436], ["O", "2i", 0.2631, 0.9957, 0.1141], ["O", "2i", 0.3346, 0.8928, 0.5466], ["O", "2i", 0.3951, 0.388, 0.8611], ["O", "2i", 0.4349, 0.8498, 0.2765], ["O", "2i", 0.4505, 0.8272, 0.0001], ["O", "2i", 0.4635, 0.3375, 0.5595], ["O", "2i", 0.4752, 0.2444, 0.3], ["F", "2i", 0.2317, 0.4854, 0.2309]], "relaxed_in": "r²SCAN", "starting_structure": "a calculated one from the Materials Project"}, "values": {"r²SCAN_gap_without_the_coupling_eV": 4.0, "r²SCAN_gap_with_the_coupling_eV": 4.0, "valence_top_at": "zone-boundary point k = (0.5, −0.5, 0)", "conduction_bottom_at": "zone-boundary point k = (0.5, −0.5, 0.5)", "valence_spin_splitting_meV": 0, "valence_spin_splitting_coefficient_α_eV_Å": 0, "conduction_spin_splitting_meV": 0, "conduction_spin_splitting_coefficient_α_eV_Å": 0}, "ground_state": {"method": "r²SCAN", "program": "dft", "energy_above_hull_meV_per_atom": 8, "magnetic_order": "none"}, "notes_on_the_results": {"notes": ["Without the coupling, neither edge is a threefold level that lies clear of the other bands, so no split-off energy is given."]}, "run_times": {"this_property": ["r²SCAN+SOC single point with band energies (48 atoms, 18 k-points, with a search for the band edges over many further k-points): 70 s on 16 vCPUs (AMD EPYC)."]}}